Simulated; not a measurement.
{"film": "amorphous In₂O₃", "defect": "an oxygen vacancy", "method": "Plane-wave PAW DFT in VASP 6.6.1, with the potentials In_d, Ga_d_GW, Zn, O and H, at 450 eV, in a periodic amorphous cell of about 72 metal atoms, made self-consistent at the one k-point (¼, ¼, ¼). Each run begins with a rough one in PBEsol, which in a charged cell gives a BRMIX warning, as it starts from neutral atoms. Every run is a single point at a structure that r²SCAN relaxed in our DFT code, in a cell that a learned potential had quenched. A defect's structure is a minimum from a search about one site. It needn't be the lowest there, nor its charge the stable one. The cell has one defect for about 100 O, and a uniform background cancels any charge. Its O are matched to the perfect film's by the least movement, which also names any vacant site, and a distance from the defect is from the nearest of that site and its H. r²SCAN and LAK are meta-GGAs, and HSE06 is a screened hybrid. A shift is a core electron's binding energy, as XPS sees it, less its element's mean in the perfect cell. An initial-state shift has no hole, and is that of the depth of r²SCAN's 1s level, for the metals too. A shift with the hole comes from the cost in total energy of taking an electron from one atom's O 1s, In 3d, Ga 2p or Zn 2p shell and out of the cell, while the valence electrons relax, without spin, and the atoms and the other core electrons are held. That cost less the 1s level's depth is set against its mean over eight O, or two atoms of that metal, drawn at random from the perfect cell, and the difference is added to the initial-state shift. A defect's cell is aligned with the perfect one on the levels of the half of the atoms that lie furthest from the defect. The atoms described are any hydroxyl's O, the nearest metal to any H on metal and, where electrons are trapped, the nearby metal or pair of metals whose spheres gain most s electrons in r²SCAN. Beside an H, those must also match the metals that hold the electrons in our DFT code. If that leaves no O or no metal, the most changed one is added, which is that within 4 Å whose 1s level the defect moves most, up or down. In, Ga and Zn count as bonded to O within 2.65, 2.35 and 2.5 Å, and to H within 2.45, 2.2 and 2.25, and H to O within 1.3.", "film's_making": "The film is modelled by 7 cubic, periodic and stoichiometric cells of 180 atoms, with no surface and no hydrogen of their own. A learned potential cooled each from a melt, at 30 K/ps from 1,900 to 700 K, at no pressure. Most compositions were cooled more slowly, but those like this one then tend to crystallise. 5 more of this film's cells were dropped for beginning to crystallise. r²SCAN relaxed the cells to zero pressure, though a cube keeps a shear stress of about 1 GPa, and aged them: it put a vacancy (neutral, and +2) or a proton at each O, or a hydride beside each metal atom, relaxed, undid that and relaxed again, and kept any form that was over 0.04 eV lower with no O–O or metal–metal bond. A wider search can still find lower ones. A sputtered or ALD film isn't made so, and its structure may differ.", "known_errors": "An initial-state shift can have the wrong sign beside a defect: in our first 450 or so defects, r²SCAN's hole added 0.4 to 1.0 eV at a hydroxyl, and took 0.3 to 1.0 eV from a metal with trapped electrons, 0.2 ± 0.1 from a hydride's metal and 0.1 ± 0.2 from an O beside a vacancy. Beside a charged defect that was alone, with no free carriers, the shifts would be roughly 0.2 eV higher for each positive charge and lower for each negative one, which can be 100% of them, and that isn't added. The few drawn atoms leave the zero of the shifts with a hole unsure by about 0.04 eV, or 8% of a shift of 0.5 eV. In five defects' cells, a cutoff of 600 eV or four k-points moved r²SCAN's shifts by at most 0.01 eV, or 2% of their mean size. Between gases, such shifts were within about 5% of those of PySCF with all electrons, though each metal had only two or three gases. No larger cell was tried, and no second code has repeated a film.", "lab_check": "Against hydroxyls' measured O 1s shifts in eight crystalline hydroxides and oxyhydroxides, r²SCAN's were 14% (0.16 eV) off on average, mostly too small, which passes our bar of 25%. LAK's and HSE06's were 12% off. In amorphous InGaZnO₄, ZnGa₂O₄ and ZnAl₂O₄, seven separations of O 1s from a metal's line, less the same in that metal's own oxide, were 92% (0.23 eV) off in r²SCAN, which misses that bar, though the sources themselves scatter by 0.1 to 0.3 eV. The shifts of metal–metal bonds in GaSe and InSe had the right sign and were 33% too small, but are too few for a test. No shift at a vacancy or a hydride was checked.", "series": "XPS shifts: oxygen vacancies in amorphous In₂O₃", "cell": {"name": "cell 7, site 129", "atoms_with_no_defect": "In72 O108", "side_Å": 13.59, "film's_density_g/cm³": 6.77}, "charge": "0", "metals_about_the_vacant_site_in_the_perfect_film": "In4", "atoms_within_4_Å_of_the_defect_or_described_below,_by_their_numbers_in_this_cell,_xyz_in_Å": "the vacant site: 0.00 0.00 0.00; In 11: -1.33 -0.30 1.33; In 55: -0.99 -0.56 -1.67; In 31: 1.72 1.41 -0.86; In 13: 1.25 -2.10 0.19; O 116: 0.54 0.64 -2.37; O 145: 0.26 -1.82 1.97; O 76: 2.63 -0.63 -0.45; O 169: 2.09 1.45 1.21; O 139: 0.16 -2.37 -1.54; O 150: -1.12 1.56 2.36; O 75: 0.48 3.19 -0.68; O 161: -2.40 1.23 -1.94; O 175: -2.91 -1.44 -1.32; In 24: -1.50 3.02 -1.27; In 2: 0.93 2.16 2.73; O 144: -3.40 0.47 1.17; In 60: 3.74 0.08 1.27", "about_this_form": ["In r²SCAN this form's highest filled level lies over the conduction edge or within 0.3 eV of it, so in a larger cell the band may take its electrons."], "atoms": [{"line": "O 1s of atom 116", "is": "the most changed O within 4 Å", "neighbours_(and_how_many_O_each_metal_has)": "In at 2.06 Å (5 O), In at 2.07 Å (5 O), In at 2.07 Å (6 O)", "from_the_defect_Å": 2.51, "in_the_perfect_film": "In at 2.01 Å (6 O), In at 2.05 Å (6 O), In at 2.11 Å (6 O)", "moved_from_there_Å": 0.21, "initial-state_shift_in_r²SCAN_eV": -0.03, "of_which_the_change_from_the_perfect_film_eV": 0.49, "shift_with_the_hole_eV": {"r²SCAN": -0.07, "LAK": -0.1, "HSE06": -0.11}}, {"line": "In 3d of atom 11", "is": "a metal with a share of the trapped electrons", "neighbours": "O at 2.14, 2.22, 2.22 and 2.29 Å; nearest metal In at 3.04 Å", "from_the_defect_Å": 1.91, "in_the_perfect_film": "O at 2.09, 2.13, 2.19, 2.20, 2.28 and 2.37 Å; nearest metal In at 3.26 Å", "moved_from_there_Å": 0.22, "s_electrons_gained_in_r²SCAN": 0.16, "initial-state_shift_in_r²SCAN_eV": 0.44, "of_which_the_change_from_the_perfect_film_eV": 0.25, "shift_with_the_hole_eV": {"r²SCAN": -0.34, "LAK": -0.33, "HSE06": -0.43}}, {"line": "In 3d of atom 55", "is": "a metal with a share of the trapped electrons", "neighbours": "O at 2.06, 2.14, 2.15, 2.24 and 2.28 Å; nearest metal In at 3.04 Å", "from_the_defect_Å": 2.02, "in_the_perfect_film": "O at 2.05, 2.14, 2.15, 2.19, 2.23 and 2.25 Å; nearest metal In at 3.18 Å", "moved_from_there_Å": 0.21, "s_electrons_gained_in_r²SCAN": 0.04, "initial-state_shift_in_r²SCAN_eV": 0.01, "of_which_the_change_from_the_perfect_film_eV": 0.31, "shift_with_the_hole_eV": {"r²SCAN": -0.44, "LAK": -0.49, "HSE06": -0.53}}], "other_atoms_within_4_Å": {"columns": "the atom (and its neighbours), its distance from the defect in Å, its initial-state shift in r²SCAN, and the change in that from the perfect film, in eV", "rows": ["In 31 (5 O, was 6 O) 2.38 -0.24 0.46", "In 13 (5 O) 2.45 0.51 0.25", "O 145 (In4) 2.70 0.79 0.20", "O 76 (In4) 2.74 0.11 0.25", "O 169 (In3) 2.82 -0.14 0.29", "O 139 (In3) 2.83 -0.04 0.08", "O 150 (In4) 3.04 -0.09 0.14", "O 75 (In3) 3.30 0.29 0.06", "O 161 (In4) 3.32 0.51 -0.12", "O 175 (In4) 3.50 0.21 -0.15", "In 24 (4 O) 3.60 0.32 -0.02", "In 2 (5 O) 3.61 -0.05 0.01", "O 144 (In4) 3.63 0.11 0.08", "In 60 (6 O) 3.95 -0.59 0.14"]}, "initial-state_shifts_in_r²SCAN_of_the_cell's_107_O": {"mean_change_from_the_perfect_film_of_the_10_within_4_Å_eV": 0.13, "greatest_eV": {"here": 0.79, "at_the_same_sites_in_the_perfect_film": 0.82}, "number_over_+0.8_eV": {"here": 0, "at_the_same_sites_in_the_perfect_film": 1}}, "mean_seconds_for_one_hole_on_16_vCPUs,_with_the_last_two_starting_from_r²SCAN's_orbitals": {"the start in PBEsol": 318, "r²SCAN": 446, "LAK": 717, "HSE06": 2907}, "run_times": ["r²SCAN ground state, with core levels and field gradients, in VASP, 2 runs (179 to 180 atoms): 506 to 774 s each on 16 vCPUs (AMD EPYC, Intel Xeon).", "single points with a core hole in r²SCAN, then LAK, then HSE06, in VASP, 3 runs (179 atoms): 3,543 to 4,935 s each on 16 vCPUs (AMD EPYC).", "LAK ground state, with core levels and field gradients, in VASP (179 atoms): 838 s on 16 vCPUs (Intel Xeon).", "HSE06 ground state, with core levels and field gradients, in VASP (179 atoms): 3,441 s on 16 vCPUs (AMD EPYC)."]}